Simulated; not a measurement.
{"formula": "RhO(SO4)", "space_group": "C2/c", "property": "phonon spectrum", "method": {"name": "harmonic phonons by finite displacements in r²SCAN", "program": "Our DFT code for the forces and phonopy 4.13 for the interpolation, with our own scripts for the force constants and sums", "known_error": "In our tests of r²SCAN, 11 of 136 crystals with a measured structure had an imaginary mode, and in 7 crystals whose lowest mode was at 20i to 73i cm⁻¹, VASP's lay within 9 cm⁻¹ of it."}, "notes": ["The force constants are from frozen waves at 6 distinct wavevectors, on a superlattice that is at least 10 Å across.", "The electrons are smeared by 0.15 eV, which weakens any anomaly that comes from the Fermi surface.", "The zone's boundary is listed only where a wave doubles the cell.", "The k-points can move a metal's low modes far: in our tests a denser mesh raised one by half in one metal, and made a large imaginary one real in another.", "The spectrum is that of this magnetic state, and weak moments that the real metal lacks could hide an instability.", "The dispersion's lines are in the reciprocal axes of the conventional cell, and run from Γ up to the wave that doubles the primitive cell. A point with * is interpolated, which is least sure for the lowest branches, and can make a real mode imaginary.", "A negative frequency is an imaginary one.", "Wavevectors q are in the reciprocal axes of the conventional cell.", "The remaining notes are on the crystal's structure and ground state.", "Without a U, r²SCAN can turn an insulating oxide or halide with moments into a metal.", "r²SCAN can give a metal moments that are too large, or that the real one lacks, and can choose the wrong order."], "caution": "Some of these results are doubtful; see the notes after them.", "structure": {"cell": {"a": 7.209, "b": 7.146, "c": 7.088, "beta": 119.27}, "sites": [["Rh", "4a", 0, 0, 0], ["S", "4e", 0, 0.3877, 0.25], ["O", "4e", 0, 0.9096, 0.25], ["O", "8f", 0.0145, 0.2744, 0.4311], ["O", "8f", 0.181, 0.4798, 0.8318]], "relaxed_in": "r²SCAN", "starting_structure": "a calculated one from the Alexandria database"}, "values": {"has_imaginary_modes": true, "most_imaginary_frequency_cm-1": -286, "most_imaginary_at": "q = (1, 0, 1/2)", "highest_frequency_cm-1": 1147, "optical_frequencies_at_gamma_cm-1": [-120, 94, 113, 140, 142, 162, 191, 210, 211, 236, 252, 294, 299, 331, 334, 357, 364, 373, 398, 423, 441, 517, 529, 533, 555, 586, 622, 638, 651, 670, 717, 993, 1024, 1033, 1046, 1062, 1073, 1118, 1145], "frequencies_at_zone_boundary_cm-1": {"q = (1, 0, 1/2)": [-286, -286, 89, 89, 123, 123, 171, 171, 181, 181, 198, 198, 250, 250, 255, 255, 302, 302, 322, 322, 373, 373, 416, 416, 527, 527, 543, 543, 623, 623, 653, 653, 688, 688, 1019, 1019, 1034, 1034, 1086, 1086, 1135, 1135], "q = (1/2, 1/2, 1/2)": [-280, -278, 66, 108, 110, 117, 130, 151, 172, 187, 194, 196, 246, 252, 265, 279, 296, 299, 327, 327, 372, 379, 416, 424, 527, 531, 537, 537, 625, 631, 657, 666, 677, 680, 1021, 1021, 1023, 1032, 1074, 1097, 1118, 1144], "q = (0, 0, 1/2)": [-268, -268, 92, 92, 108, 108, 124, 124, 150, 150, 187, 187, 253, 253, 279, 279, 292, 292, 352, 352, 374, 374, 425, 425, 531, 531, 538, 538, 628, 628, 661, 661, 674, 674, 1021, 1021, 1029, 1029, 1102, 1102, 1115, 1115], "q = (1, 0, 0)": [-118, 94, 110, 118, 127, 136, 154, 166, 169, 183, 204, 210, 215, 256, 288, 292, 304, 333, 339, 347, 377, 392, 428, 430, 519, 520, 533, 556, 582, 631, 635, 648, 685, 717, 1004, 1021, 1033, 1049, 1067, 1094, 1133, 1138], "q = (1/2, 1/2, 0)": [-99, -46, 69, 96, 116, 141, 143, 144, 180, 189, 213, 224, 233, 253, 281, 296, 318, 331, 334, 369, 379, 399, 423, 428, 523, 529, 533, 551, 575, 619, 647, 659, 676, 717, 991, 1027, 1032, 1055, 1075, 1075, 1123, 1146]}, "dispersion_cm-1": {"(ζ, 0, 0)": {"ζ = 0": [-120, 0, 0, 0, 94, 113, 140, 142, 162, 191, 210, 211, 236, 252, 294, 299, 331, 334, 357, 364, 373, 398, 423, 441, 517, 529, 533, 555, 586, 622, 638, 651, 670, 717, 993, 1024, 1033, 1046, 1062, 1073, 1118, 1145], "ζ = 1/2*": [-83, -73, 87, 103, 106, 140, 146, 154, 161, 177, 210, 214, 232, 250, 270, 307, 314, 333, 342, 366, 383, 404, 423, 428, 522, 530, 531, 553, 576, 634, 635, 660, 674, 716, 999, 1007, 1040, 1060, 1064, 1099, 1121, 1135], "ζ = 1": [-118, 94, 110, 118, 127, 136, 154, 166, 169, 183, 204, 210, 215, 256, 288, 292, 304, 333, 339, 347, 377, 392, 428, 430, 519, 520, 533, 556, 582, 631, 635, 648, 685, 717, 1004, 1021, 1033, 1049, 1067, 1094, 1133, 1138]}, "(0, ζ, 0)": {"ζ = 0": [-120, 0, 0, 0, 94, 113, 140, 142, 162, 191, 210, 211, 236, 252, 294, 299, 331, 334, 357, 364, 373, 398, 423, 441, 517, 529, 533, 555, 586, 622, 638, 651, 670, 717, 993, 1024, 1033, 1046, 1062, 1073, 1118, 1145], "ζ = 5/12*": [-123, -59, 44, 74, 102, 128, 139, 140, 155, 179, 209, 218, 254, 280, 288, 302, 318, 325, 350, 355, 373, 400, 423, 439, 528, 529, 531, 544, 572, 616, 650, 657, 674, 718, 1006, 1007, 1041, 1053, 1062, 1101, 1116, 1126], "ζ = 1/2*": [-122, -48, 57, 77, 106, 138, 139, 141, 154, 180, 209, 216, 256, 278, 291, 303, 314, 324, 345, 354, 374, 401, 424, 437, 527, 531, 532, 543, 571, 616, 649, 658, 677, 718, 1005, 1009, 1041, 1054, 1063, 1103, 1119, 1123], "ζ = 1": [-118, 94, 110, 118, 127, 136, 154, 166, 169, 183, 204, 210, 215, 256, 288, 292, 304, 333, 339, 347, 377, 392, 428, 430, 519, 520, 533, 556, 582, 631, 635, 648, 685, 717, 1004, 1021, 1033, 1049, 1067, 1094, 1133, 1138]}, "(0, 0, ζ)": {"ζ = 0": [-120, 0, 0, 0, 94, 113, 140, 142, 162, 191, 210, 211, 236, 252, 294, 299, 331, 334, 357, 364, 373, 398, 423, 441, 517, 529, 533, 555, 586, 622, 638, 651, 670, 717, 993, 1024, 1033, 1046, 1062, 1073, 1118, 1145], "ζ = 1/4*": [-236, -79, 30, 70, 91, 117, 129, 146, 147, 175, 191, 203, 224, 262, 281, 289, 307, 315, 339, 363, 368, 402, 408, 437, 523, 530, 533, 549, 619, 624, 638, 655, 668, 706, 1003, 1025, 1030, 1043, 1069, 1090, 1114, 1139], "ζ = 5/12*": [-281, -230, 72, 102, 102, 110, 124, 131, 149, 152, 182, 193, 242, 261, 275, 282, 290, 298, 345, 359, 370, 381, 420, 430, 531, 531, 535, 542, 627, 630, 657, 659, 666, 686, 1015, 1025, 1029, 1031, 1096, 1100, 1111, 1125], "ζ = 1/2": [-268, -268, 92, 92, 108, 108, 124, 124, 150, 150, 187, 187, 253, 253, 279, 279, 292, 292, 352, 352, 374, 374, 425, 425, 531, 531, 538, 538, 628, 628, 661, 661, 674, 674, 1021, 1021, 1029, 1029, 1102, 1102, 1115, 1115]}}, "density_of_states": {"bin_width_cm-1": 100, "percent_of_modes": [5, 17, 13, 12, 5, 10, 12, 1, 0, 1, 13, 6], "percent_imaginary": 4.3}, "mean_frequency_cm-1": null, "zero_point_energy_meV_per_atom": null, "vibrational_entropy_J_per_K_mol_atoms": null, "isochoric_heat_capacity_J_per_K_mol_atoms": null}, "ground_state": {"method": "r²SCAN", "program": "our DFT code", "energy_above_hull_meV_per_atom": 78, "magnetic_order": "ferromagnetic", "kind_of_order_is_decided_in_this_method": false}, "notes_on_the_results": {"notes": ["The imaginary modes weren't calculated again with more k-points, although too few can make one where the bands are steep.", "There are imaginary modes at 6 of the 6 wavevectors that were calculated. The lowest calculated mode is 286i cm⁻¹ at q = (1, 0, 1/2). It has 65% of its kinetic energy on O and 35% on Rh. O moves furthest. So in r²SCAN the crystal would distort at 0 K, but that functional can invent such a mode in a magnetic metal. In our test it gave a stable ferromagnet (hcp Co) a mode of about 250i cm⁻¹ in two codes, where PBEsol has a real one at 266 cm⁻¹.", "The sums over the modes don't count as values, since they need every mode to be real. With every imaginary mode, which is 4.3% of all, taken as a real one of the same size, the sums over the zone give a mean frequency of 483 cm⁻¹, a zero-point energy of 89.9 meV per atom, and at 298 K an entropy of 16.6 and a heat capacity of 16.4 J/(K·mol of atoms). The lowest gap in the spectrum runs from 442 to 517 cm⁻¹.", "It's calculated as a metal, without LO–TO splitting, so if the real crystal has a gap, the top of each band of modes may be too low.", "The forces are those of its calculated ferromagnetic order at 0 K.", "The remaining notes are on the crystal's structure and ground state.", "The magnetic order is undecided, since a rougher run with opposed spins, which are slight within the atomic spheres, ended near or below parallel spins and wasn't followed up."]}, "run_times": {"this_property": ["Our DFT code, r²SCAN single point, 107 runs (spin-polarised): from 25 s (14 atoms, 256 k-points) to 3.8 min (28 atoms, 128 k-points) on 16 vCPUs (Intel Xeon), summing to 3.5 h.", "phonopy, phonon spectrum and thermal properties from given force constants (14 atoms): 2 s on 4 vCPUs (AMD EPYC).", "phonopy, phonon density of states from given force constants (14 atoms): 2 s on 4 vCPUs (AMD EPYC).", "phonopy, phonon dispersion from given force constants (14 atoms): 2 s on 4 vCPUs (AMD EPYC).", "Together these used 56 vCPU-hours."]}}